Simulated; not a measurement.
{"formula": "ScAgZn14", "space_group": "Amm2", "property": "optical response and colour of a metal", "method": {"name": "r²SCAN", "program": "dft", "known_error": "In our tests on 21 metals, its reflectance near 633 nm missed the measured one by 4 percentage points in the median, but by 19 to 28 in copper, TiN and AuAl₂, and in an earlier test by 38 in VN."}, "notes": ["The spectrum is that of independent particles, without local fields or spin–orbit coupling. The free electrons' damping isn't calculated, but taken as 0.1 eV. The transitions between bands are smeared by 0.1 eV, and their lifetimes, which would smooth peaks and dips, are left out.", "A reflectance is a flat surface's at normal incidence, and the colour is that of its mirror reflection in daylight. They and ε are means over polarisations. The film is free-standing and has that mean ε, and the sunlight is AM1.5G. The sphere is far smaller than the wavelength, and a value for a range is a mean over photon energy. The dip is the lowest clear local minimum from 390 to 750 nm, and its place is only rough.", "The lowest plasmon is taken as the first energy at which ε₁ rises through zero with an ε₂ under 2, or under 5 if that zero is sharp. The strongest peak of energy loss can lie far higher. Over 8 eV ε₁ often grazes zero, so the plasmon can be many eV wide, and another zero could have counted. Its energy hasn't been tested against measurement."], "values": {"unscreened_plasma_energy_of_free_electrons_eV": 5.39, "least_unscreened_plasma_energy_over_polarisations_eV": 4.89, "polarisation_of_plasmon_and_onset": "along c", "lowest_plasmon_eV": 12.5, "interband_onset_eV": null, "reflectance_percent": {"450 nm": 76, "550 nm": 74, "633 nm": 73, "650 nm": 73}, "permittivity_at_633_nm": {"ε1": -19, "ε2": 31}, "dip_in_reflectance": {"wavelength_nm": 600, "reflectance_percent": 73}, "interband_ε2": {"0.5 eV": 178, "0.75 eV": 102, "1 eV": 66, "1.25 eV": 47, "1.5 eV": 39, "2 eV": 30, "3 eV": 12, "5 eV": 3.0}, "plasmonic_quality_−ε1/ε2_at_633_nm": 0.61, "colour_CIELAB": {"L*": 89, "a*": -1, "b*": -2, "C*": 2}, "sunlight_absorbed_by_an_opaque_piece_percent": 23, "daylight_through_a_10_nm_film_percent": 12, "width_of_hyperbolic_range_eV": 0.0, "absorption_of_a_small_sphere_in_water_um2_per_um3": {"400 to 700 nm": 7.8, "700 to 1350 nm": 2.5}, "mean_interband_ε2_from_800_to_2500_nm": 78}, "structure": {"cell": {"a": 8.471, "b": 6.196, "c": 9.255}, "sites": [["Sc", "2a", 0, 0, 0], ["Ag", "2a", 0, 0, 0.4447], ["Zn", "2b", 0.5, 0, 0.4222], ["Zn", "2b", 0.5, 0, 0.976], ["Zn", "4c", 0.2439, 0, 0.2531], ["Zn", "4c", 0.2573, 0, 0.8039], ["Zn", "4d", 0, 0.2043, 0.7209], ["Zn", "4e", 0.5, 0.2186, 0.7029], ["Zn", "8f", 0.2595, 0.2184, 0.5318]], "relaxed_in": "r²SCAN", "starting_structure": "a calculated one from the Alexandria database"}, "ground_state": {"method": "r²SCAN", "program": "dft", "energy_above_hull_meV_per_atom": 101, "magnetic_order": "none"}, "notes_on_the_results": {"notes": ["The free electrons' plasma energy is 5.39 eV (4.9 along a, 5.5 along b and 5.7 along c). The plasmon is given for light polarised along c, where the crystal conducts best. With the transitions between bands, the lowest plasmon lies at 12.50 eV, where that polarisation's ε₁ rises through zero and ε₂, with the free electrons' part, is 0.83.", "For light polarised along c, the ε₂ of the transitions between bands is already over 1 at 0.3 eV, the lowest energy that is looked at, so no onset is given. A clear window, in which it stays under 1 just above the plasmon, is looked for only where the plasmon lies under 5 eV.", "At 633 nm, by axis, ε is −11 + 35i along a, −30 + 28i along b and −15 + 30i along c. Depending on the polarisation, it reflects 68% along a, 80% along b and 70% along c, a contrast of 12 points.", "The absorption of a small sphere of it in water has no strong, clear peak between 0.5 and 5 eV, but rises to 92 μm² per μm³ by 5 eV. The sphere's plasmon needs ε₁ near −3.5 and a small ε₂."]}, "run_times": {"this_property": ["r²SCAN single point with independent-particle optics (16 atoms, 288 k-points, 144-point k-mesh for the optics, 182 bands, k·p interpolation between the k-points): 69 s on 16 vCPUs (AMD EPYC)."]}}